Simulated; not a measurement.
{"property": "adsorption energy", "adsorbate": "pyridine", "adsorbate_name": "pyridine", "adsorbate_formula": "C5H5N", "surface": "a free monolayer of MoSe₂", "series": ["Adsorption of pyridine on layered materials, changing the material"], "definition": "The energy of the slab with one adsorbate, less those of the relaxed clean slab and the free adsorbate, so that a negative one means binding. It has no zero-point, thermal or spin–orbit term.", "method": "Plane-wave PAW DFT, with a dipole correction and Gaussian smearing of 0.01 eV, extrapolated to none. r²SCAN+rVV10 relaxed the slabs at a cutoff of 570 eV with a shifted 2×2 mesh. rev-vdW-DF2, RPBE-D3, HSE06-D3 and ωB97M-V are self-consistent single points on those structures, at 510 eV (570 for ωB97M-V). D3 is the dftd3 library's, with zero damping for RPBE and Becke–Johnson damping for HSE06. The free adsorbate is in a box, at Γ, relaxed from a conformer that the learned potential OrbMol chose. The DFT code's cutoffs are the middle of a smooth edge, and its single points have its search for lower electronic states. The slab's runs have no spin, and that with the adsorbate was tested for a magnetic state.", "slab": "The sheet has the bulk crystal's lattice, and one atom is held so that it can't drift. Its cell has 32 Se and 16 Mo, and one adsorbate on one side, which is 0.66 per nm².", "search": "The learned potential PET-MAD with D3 and another learned potential proposed poses from 240 starts and 54 further moves. DFT took a few steps in 10 trials, and went on to relax 4. The search was for the whole molecule, and didn't look for its reactions, whose products may lie much lower. Starts were put in contact, so a barrier may lie between the gas and a structure here.", "known_errors": "Against 9 measured energies of hydrocarbons, N₂ and CO on graphite or graphene, r²SCAN+rVV10 passed our check. It missed them by 0.01 eV on average (3% of their mean), and changes between like cases by 0.02 eV (7%). The other methods' errors in the energies were 6% in rev-vdW-DF2 and 6% in RPBE-D3. No other layered crystal was checked, so this case counts as unchecked. In 76 adsorptions of molecules on silicon and, less often, its oxide and nitride, mostly weak ones, the mean differences from our values corrected to CCSD(T) were 8% (0.05 eV) for r²SCAN+rVV10, 10% for rev-vdW-DF2, 12% for ωB97M-V, 15% for RPBE-D3 and 17% for HSE06-D3. In 70 random cases, two searches that were at least as thorough as this one differed by over 0.05 eV in five (by up to 1.2 eV, or about 50%), and in a sixth only one of them found a minimum with the molecule whole. So a lower structure is missed in a few per cent or more. In 25 cases, 1.3 to 2 times the area moved the energy by 0.02 eV on average (1%), and 0.19 at most. In 27 cases on nine crystalline faces, a slab half as thick again moved it by 0.01 eV on average (1%) and 0.08 at most, but on rutile TiO₂(110) the thickness moved it by up to 0.3 eV (12%).", "adsorption_energy_eV": {"r²SCAN+rVV10": -0.47, "rev-vdW-DF2": -0.42, "RPBE-D3": -0.52, "HSE06-D3": -0.67, "ωB97M-V": -0.57}, "agreement": "The 5 functionals agree on the sign. They span 0.25 eV, or 53% of r²SCAN+rVV10's value.", "in_r²SCAN+rVV10": {"geometry": {"about": "A bond here is a distance within 0.4 Å of the sum of two covalent radii, or 0.3 Å with H.", "binding": "No atom of it is within bonding distance of the surface, and it has no ordinary hydrogen bond.", "pair_that_comes_nearest_to_a_bond_ang": {"adsorbate C to surface Se": 3.47}, "height_of_its_lowest_N_over_the_outermost_Se_ang": 3.12, "largest_move_in_the_slab_but_for_H_ang": {"Se": 0.02}, "shortest_distance_to_its_periodic_images_ang": 8.92}, "parts_of_the_energy_eV": {"straining_the_slab": 0.0, "straining_the_adsorbate": 0.0, "joining_the_two_in_those_shapes": -0.47}, "rVV10's_term_within_the_whole_eV": -0.32, "bader_charges_e": {"net_on_the_adsorbate's_atoms": 0.01}, "dipole_of_the_free_adsorbate_debye": 2.27, "shift_of_the_vacuum_level_on_adsorption_eV": -0.13, "structure": {"about": "In Å, from the slab's nearest atom, with z along the outward normal.", "cell_ang": [[13.222, 0.0, 0.0], [-6.611, 11.45, 0.0], [0.0, 0.0, 24.0]], "adsorbate": ["C 0.00 -1.34 3.34", "C 1.20 -0.63 3.29", "C 1.14 0.75 3.19", "N 0.01 1.45 3.14", "C -1.13 0.76 3.19", "C -1.19 -0.63 3.29", "H 0.00 -2.42 3.41", "H 2.15 -1.14 3.32", "H 2.06 1.33 3.14", "H -2.05 1.34 3.14", "H -2.15 -1.13 3.32"], "nearest_atoms_of_the_slab": ["Se 0.00 0.00 0.00", "Se -1.65 2.86 0.02", "Se 1.65 2.86 0.02", "Se 3.30 0.00 0.02", "Se -3.30 0.00 0.02", "Se 1.65 -2.86 0.02", "Se -1.65 -2.86 0.02", "Se 4.96 2.86 0.02", "Se -4.96 2.86 0.02", "Se 4.96 -2.86 0.02"]}}, "orbital_levels_from_the_vacuum_eV": {"about": "A thin slab's edges differ from a thick crystal's, and may be those of either face. An empty level within 1.2 eV of the vacuum is left out.", "r²SCAN+rVV10": {"clean_slab_over_the_whole_zone": {"highest_filled": -5.58, "lowest_empty": -4.02}, "free_adsorbate": {"highest_filled": -6.22, "lowest_empty": -1.66}, "with_the_adsorbate_on_the_mesh": {"highest_filled": -5.49, "lowest_empty": -3.84, "shares_of_those_on_the_adsorbate": [0.0, 0.0]}}, "HSE06": {"clean_slab_over_the_whole_zone": {"highest_filled": -5.73, "lowest_empty": -3.82}, "free_adsorbate": {"highest_filled": -7.09, "lowest_empty": -1.31}, "with_the_adsorbate_on_the_mesh": {"highest_filled": -5.65, "lowest_empty": -3.65, "shares_of_those_on_the_adsorbate": [0.0, 0.0]}}}, "runs_below": "They are those on the slab with its adsorbate, and any that ran out of memory. The references' had like inputs, and are left out with their warnings. The first steps were stopped after six on purpose, which the DFT code can call a failure.", "run_times": ["relaxations with a learned potential, and not DFT (59 atoms): 11 s on one shared H100.", "search for poses with the learned potential PET-MAD-S 1.6.0 and D3 (59 atoms): 632 s on 16 vCPUs (Intel Xeon).", "r²SCAN+rVV10 first steps from several poses in the DFT code, 3 runs (59 atoms): 539 to 974 s each on 8 vCPUs (AMD EPYC, Intel Xeon).", "r²SCAN+rVV10 relaxation, 4 runs (59 atoms): 107 to 901 s each on 8 vCPUs (AMD EPYC, Intel Xeon).", "r²SCAN+rVV10 single point, 2 runs (59 atoms): 539 to 928 s each on 16 vCPUs (AMD EPYC, Intel Xeon).", "rev-vdW-DF2 and RPBE single points (59 atoms): 147 s on 8 vCPUs (Intel Xeon).", "run in the DFT code that needed more memory, 2 runs: 941 to 969 s each on 8 vCPUs (AMD EPYC, Intel Xeon).", "HSE06 single point (59 atoms): 827 s on 16 vCPUs (Intel Xeon).", "ωB97M-V single point (59 atoms): 3,227 s on 16 vCPUs (AMD EPYC)."]}